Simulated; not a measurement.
{"fragment": "PH2", "formula": "PH2", "face": "Cu(111)", "about": "Part of a network of reactions for the thermal atomic layer deposition of Cu on itself. The slab was cut from the crystal at rev-vdW-DF2's lattice (a = 3.608 Å), and is 6.2 Å thick, with its lowest 50% of atoms held. In rev-vdW-DF2's tests of this slab with Cl, CO and an adatom, a finer k-mesh than the energies' moved an energy of adsorption by up to 0.02 eV (1.4%), a wider cell (where the site was the same) by 0.03 eV (2.2%), and more held layers by 0.04 eV (3.0%), where the percentages are of those energies' mean size.", "method": "Plane-wave PAW DFT. rev-vdW-DF2 made the structures and vibrations, from starts that learned potentials proposed, and r²SCAN+rVV10, optB88-vdW and RPBE are single points on those structures. optB88-vdW is close kin to rev-vdW-DF2, so their agreement shows little, and RPBE has no dispersion, so it binds large fragments too weakly. A star marks what is adsorbed. Each fragment is alone in its cell on a clean face, where a film that grows is crowded and rough. Energies are electronic, with no zero-point energy unless they say so. The slab is Cu64, with its lowest 32 atoms held, in a cell of 0.90 nm² by 22.5 Å, with a dipole correction. Its k-mesh is 2×2 shifted for structures and 4×4 shifted for energies, which are extrapolated from a Gaussian smearing of 0.2 eV. Each energy had a search for lower electronic states. rev-vdW-DF2's also tested for a magnet, and the other methods have spin only where it found one. Free molecules and solids were relaxed in rev-vdW-DF2 too, in cells and meshes of their own, and each method has one cutoff for them and the slab. Atoms count as bonded within 1.22 times the sum of their covalent radii plus 0.1 Å, and hollows of different stacking aren't told apart. Wavenumbers are with the slab held still, so by the reduced mass the stretch of a bond to one of its atoms is too low, by up to about half where that atom is much the lighter.", "search": "The learned potential PET-MAD relaxed 32 starts, which were made by docking it at random sites. It then tried 16 changes to the lowest. Another learned potential relaxed 96 more starts. DFT relaxed 4 of the proposed structures.", "known_errors": ["Against 9 binding energies of H, O and small molecules on Ru, Rh and Ir, derived from measurements, the mean absolute error was 0.33 eV (29% of the mean size) in rev-vdW-DF2, 0.49 (43%) in r²SCAN+rVV10, 0.33 (29%) in optB88-vdW and 0.29 (25%) in RPBE. In rev-vdW-DF2, all of them were too strong. RPBE's error is mostly that of NH₃ and two alkanes, which it binds too weakly or not at all. In rev-vdW-DF2, 7 differences between them of over 0.2 eV (0.61 on average) were 25% off, and 100% had the right sign. So rev-vdW-DF2 missed our pass mark (0.2 eV and 25%, with differences under 50% off and 85% right in sign). Trends between faces are barely tested. No measured case had a halogen, a precursor or a large ligand, or was on Mo or a compound.", "A random 75 early fragments were searched again, about three times as hard and from another seed. In rev-vdW-DF2 that found a state over 0.1 eV lower (3% of a mean formation energy) in 6 of them, by at most 0.8 eV. The larger ones among them had had about 50 to 65 starts on PET-MAD, where later ones have 112."], "formation_energy_eV": {"reaction": "PH3(g) → PH2* + 0.5 H2(g)", "rev-vdW-DF2": -0.72, "r²SCAN+rVV10": -1.0, "optB88-vdW": -0.68, "RPBE": -0.2, "range": "0.80 eV, 123% of their mean size (0.32 eV without RPBE)", "signs": "agree"}, "in_rev-vdW-DF2": {"bonded": "P to 2 Cu", "bonds_to_the_slab_Å": {"P1–Cu(s)": [2.24, 2.24]}, "own_bonds_Å": {"P1–H2": 1.42, "P1–H3": 1.42}, "bader_charge_e": -0.14, "bader_charges_e": {"P1": 0.74, "H2": -0.44, "H3": -0.44}, "work_function_eV": {"clean": 5.02, "with_it": 4.71}, "d_band_centre_of_the_bonded_atoms_when_clean_eV": -2.44, "largest_move_of_a_slab_atom_Å": 0.13, "wavenumbers_cm-1": "60 191 278 342 366 392 1059 2309 2324", "poses_and_their_eV_above_it_on_the_structures_mesh": [["P to 2 Cu", 0.0], ["P to 3 Cu", 0.07]], "structure_Å": "P1 0.00 0.00 1.87; H2 0.96 0.51 2.79; H3 -0.94 -0.52 2.81; Cu(s) 0.65 -1.19 0.09; Cu(s) -0.69 1.17 0.09"}, "run_times": ["a search for a fragment's poses with the learned potential PET-MAD (67 atoms): 103 s on 16 vCPUs (Intel Xeon).", "relaxations with a learned potential, and not DFT (67 atoms): 10 s on one shared H100.", "rev-vdW-DF2 relaxation of a slab, 5 runs (64 to 67 atoms): 33 to 418 s each on 16 vCPUs (AMD EPYC, Intel Xeon).", "rev-vdW-DF2 single point on a slab, with a search for lower electronic states, 4 runs (64 to 67 atoms): 61 to 534 s each on 16 vCPUs (AMD EPYC, Intel Xeon).", "r²SCAN+rVV10 single point on a slab, with a search for lower electronic states, 2 runs (64 to 67 atoms): 156 to 229 s each on 16 vCPUs (AMD EPYC).", "optB88-vdW single point on a slab, with a search for lower electronic states, 2 runs (64 to 67 atoms): 51 to 124 s each on 16 vCPUs (AMD EPYC, Intel Xeon).", "RPBE single point on a slab, with a search for lower electronic states, 2 runs (64 to 67 atoms): 38 to 42 s each on 16 vCPUs (AMD EPYC).", "rev-vdW-DF2 force constants of an adsorbate by finite differences in the DFT code (67 atoms): 372 s on 16 vCPUs (AMD EPYC)."]}